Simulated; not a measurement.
{"material": "C2/c Cu₆Sn₅(001) on I4₁md NbAs(103)", "family": "joints between two conductors", "design": {"substrate": "NbAs", "film": "Cu6Sn5", "fit": 1}, "method": "One abrupt interface between two stoichiometric slabs in vacuum, at 0 K, with the film strained to the substrate. Indices are on the axes of each space group's standard setting. Each crystal was relaxed beforehand in r²SCAN+rVV10 in VASP. The learned potential PET-MAD ranked its faces and endings, and with D3 chose the arrangement, and but for magnetic metals and some other magnets set the film's thinning and inner displacements and each slab's far face, which DFT holds as they are. r²SCAN+rVV10 in our DFT code (PAW, 480 eV, dipole correction) relaxed up to 6 Å on each side of the interface, and the same atoms of each slab alone, for up to three pairs of endings. The values are those of the pair with the highest work of separation less the cost of its two cuts, which is the potential's less what the bare slabs gain in DFT.", "check_against_measurements": {"summary": "The works were compared with published values for 30 pairs. The 6 pairs of solid elements, whose values rest on estimated surface energies, were 0.27 J/m² off (root mean square), but the 24 of a metal on a carbide, nitride or boride, mostly measured as liquid drops and then raised by 28% (the median by which the solid metals' calculated surface energies exceed their liquids' measured surface tensions), were 1.3 J/m² too high on average, and their differences hardly beat predicting none (1.15 against 1.26 J/m²). The work functions of 41 faces, nearly all of elements, were 0.31 eV off, and 0.11 eV too low on average. Works between other compounds, and the distance, are unchecked. About a fifth of the library was added after this comparison: most of its magnets, ordered alloys and semimetals, every crystal of over 24 atoms, and those with Pr, Nd or a noble gas.", "properties": {"work of separation": {"bar": "missed, with an error in a change of 1.18 J/m², against a bar of 0.45 and 1.44 for predicting no change", "least_change_taken_as_resolved": "1.45 J/m²"}, "contact potential": {"bar": "missed, with an error in a change of 0.41 eV, against a bar of 0.30 and 0.82 for predicting no change", "least_change_taken_as_resolved": "0.45 eV"}}}, "warnings": ["Nothing tests how far the two crystals would react in time, or whether this interface could be grown. Other faces, endings or oxygen contents can give very different values."], "caution": "Some of these results are doubtful; see the notes after them.", "substrate": {"formula": "NbAs", "space_group": "I4_1md", "lattice_lengths_A": [3.454, 3.454, 11.718], "face": "(103)", "cells_in_the_ending": 1, "outer_planes_before_relaxing": "As, NbAs at 0.7 Å, Nb at 1.3 Å, As at 2.6 Å", "on_the_relaxed_bare_face": "each element's outermost atom lies at a depth of 0.0 Å for As and 0.8 Å for Nb", "bare_work_function_eV": 4.91}, "film": {"formula": "Cu6Sn5", "space_group": "C2/c", "lattice_lengths_A": [10.944, 7.237, 9.824], "face": "(001)", "cells_in_the_ending": 1, "outer_planes_before_relaxing": "Cu, Sn at 0.3 Å, Cu at 0.9 Å, CuSn at 1.4 Å", "on_the_relaxed_bare_face": "each element's outermost atom lies at a depth of 0.0 Å for Sn and 0.1 Å for Cu", "note": "The lattice lengths are the unstrained crystal's, and the bare levels the strained film's.", "bare_work_function_eV": 4.44}, "fit": "3 cells of Cu₆Sn₅(001) on 4 of NbAs(103), with [010] along [010], in 108.0 Å² and 179 atoms; the film is strained by −4.6% and −4.7% in the plane and +5.1% along its normal", "values": {"work_of_separation_J_per_m2": 1.68, "shortest_distance_across_A": 2.36, "contact_potential_eV": -0.47}, "standard_errors": {}, "definitions": {"work_of_separation_J_per_m2": "The energy to part the interface into two relaxed slabs, with the film still strained.", "shortest_distance_across_A": "The shortest distance between an atom of the substrate and one of the film.", "contact_potential_eV": "The film's work function less the substrate's, on the bare faces that join."}, "search": ["the learned potential PET-MAD, with D3's dispersion, relaxed 48 placings of 3 pairs of endings, and has a work of separation of 2.02 J/m² for this one", "NbAs ends, before relaxing and in one cell of its face, in As, NbAs at 0.7 Å, Nb at 1.3 Å, As at 2.6 Å", "Cu₆Sn₅ ends, before relaxing and in one cell of its face, in Cu, Sn at 0.3 Å, Cu at 0.9 Å, CuSn at 1.4 Å"], "other_endings": ["in the same DFT with Cu₆Sn₅ ending in Cu, CuSn at 0.9 Å, Sn at 1.3 Å, Cu at 2.1 Å, which ranks 0.20 J/m² behind: contact potential −0.64 eV and work of separation 1.57 J/m², with a bare work function of 4.26 eV for Cu₆Sn₅ and Cu–As nearest across (its joined cell's furthest atom, of Sn, moved 0.53 Å)", "in the same DFT with Cu₆Sn₅ ending in CuSn, Sn at 0.6 Å, Cu at 1.3 Å, Sn at 1.7 Å, which ranks 0.49 J/m² behind: contact potential −0.43 eV and work of separation 1.19 J/m², with a bare work function of 4.47 eV for Cu₆Sn₅ and Cu–As nearest across (its joined cell's furthest atom, of Sn, moved 0.75 Å)"], "bonding": "shortest distance across 2.36 Å (Cu–As, the film's atom first); contacts within 1.17 times their covalent radii and 0.7 Å of both atoms' shortest: Cu–As 10.2 per nm² at 2.36–2.79 Å, Cu–Nb 8.3 per nm² at 2.67–3.13 Å, Sn–As 5.6 per nm² at 2.74–3.02 Å, Sn–Nb 5.6 per nm² at 2.82–3.41 Å", "structure": {"cell_A": [[6.907, 0.0, 0.0], [-3.454, 15.642, 0.0], [0.0, 0.0, 40.32]], "symbols": "Nb Nb As As Nb Nb As As Nb Nb As As Nb Nb As As Nb Nb As As Nb Nb As As Nb Nb As As Nb Nb As As Nb Nb As As Nb Nb As As Nb Nb As As Nb Nb As As Nb Nb As As Nb Nb As As Nb Nb As As Nb Nb As As Nb Nb As As Nb Nb As As Nb Nb As As Nb Nb As As Sn Cu Sn Cu Sn Cu Cu Sn Cu Sn Cu Sn Cu Sn Cu Sn Cu Cu Sn Cu Sn Cu Sn Cu Sn Cu Sn Cu Cu Sn Cu Sn Cu Sn Cu Sn Cu Sn Cu Cu Sn Cu Sn Cu Sn Cu Sn Cu Sn Cu Cu Sn Cu Sn Cu Sn Cu Sn Cu Sn Cu Cu Sn Cu Sn Cu Sn Cu Sn Cu Sn Cu Cu Sn Cu Sn Cu Sn Cu Sn Cu Sn Cu Cu Sn Cu Sn Cu Sn Cu Sn Cu Sn Cu Cu Sn Cu Sn Cu", "substrate_atoms": 80, "positions_from_the_learned_potential_A": [[1.73, 4.56, 6.96], [-0.0, 0.25, 7.25], [-0.0, 2.66, 6.65], [0.0, 6.28, 7.68], [1.73, 2.44, 8.83], [1.73, 5.71, 9.63], [-0.0, 0.56, 9.7], [-0.0, 3.82, 10.29], [1.73, 0.08, 11.59], [1.73, 3.42, 12.24], [1.73, 6.04, 12.25], [0.0, 1.56, 12.89], [-0.01, 5.6, 14.16], [1.73, 1.1, 14.81], [1.71, 3.72, 14.78], [1.71, 7.08, 15.43], [-0.01, 3.28, 16.68], [-0.02, 6.62, 17.33], [1.68, 1.44, 17.38], [1.71, 4.8, 17.88], [0.0, 12.38, 6.96], [-1.73, 8.07, 7.25], [-1.73, 10.48, 6.65], [-1.73, 14.1, 7.68], [0.0, 10.26, 8.83], [-0.0, 13.53, 9.63], [-1.73, 8.38, 9.7], [-1.73, 11.64, 10.29], [-0.0, 7.91, 11.59], [-0.0, 11.24, 12.24], [-0.0, 13.86, 12.25], [-1.73, 9.38, 12.89], [-1.72, 13.43, 14.17], [-0.01, 8.95, 14.79], [0.01, 11.56, 14.84], [0.06, 14.89, 15.48], [-1.69, 11.14, 16.78], [-1.73, 14.45, 17.27], [0.04, 9.2, 17.34], [0.04, 12.72, 18.13], [5.18, 4.56, 6.96], [3.45, 0.25, 7.25], [3.45, 2.66, 6.65], [3.45, 6.28, 7.68], [5.18, 2.44, 8.83], [5.18, 5.71, 9.63], [3.45, 0.56, 9.7], [3.45, 3.82, 10.29], [5.18, 0.08, 11.59], [5.18, 3.42, 12.24], [5.18, 6.04, 12.25], [3.45, 1.56, 12.89], [3.44, 5.6, 14.16], [5.18, 1.12, 14.85], [5.16, 3.73, 14.79], [5.17, 7.09, 15.43], [3.41, 3.25, 16.71], [3.42, 6.63, 17.32], [5.18, 1.49, 17.46], [5.13, 4.79, 17.87], [3.45, 12.38, 6.96], [1.73, 8.07, 7.25], [1.73, 10.48, 6.65], [1.73, 14.1, 7.68], [3.45, 10.26, 8.83], [3.45, 13.53, 9.63], [1.72, 8.38, 9.7], [1.73, 11.64, 10.29], [3.45, 7.91, 11.59], [3.45, 11.24, 12.24], [3.45, 13.86, 12.25], [1.73, 9.38, 12.89], [1.74, 13.42, 14.17], [3.45, 8.95, 14.86], [3.47, 11.56, 14.85], [3.43, 14.9, 15.45], [1.73, 11.11, 16.79], [1.8, 14.52, 17.47], [3.46, 9.26, 17.47], [3.47, 12.59, 18.06], [0.65, 10.37, 33.67], [1.83, 4.09, 33.15], [2.85, 8.23, 33.16], [1.71, 12.3, 32.24], [0.77, 6.2, 32.11], [2.01, 10.11, 31.26], [0.67, 3.77, 30.81], [-0.26, 8.94, 30.9], [1.99, 7.81, 30.35], [4.22, 6.57, 29.7], [1.8, 5.56, 29.43], [2.88, 9.74, 28.62], [1.81, 3.4, 28.32], [0.73, 7.49, 28.01], [1.8, 11.66, 27.22], [2.84, 5.43, 26.9], [1.65, 9.4, 26.27], [-0.49, 8.26, 25.77], [3.91, 8.26, 25.77], [1.65, 7.12, 25.28], [-0.59, 5.86, 24.69], [1.86, 4.88, 24.36], [0.73, 9.05, 23.58], [1.75, 2.69, 23.3], [2.95, 6.84, 22.96], [1.85, 10.93, 22.18], [0.91, 4.7, 21.83], [1.8, 8.5, 21.3], [3.52, 7.98, 19.64], [-0.59, 7.47, 20.52], [1.61, 6.45, 19.7], [1.09, 10.36, 19.66], [-0.05, 4.4, 19.46], [-2.8, 15.59, 33.67], [-1.62, 9.31, 33.15], [-0.6, 13.44, 33.16], [1.71, 1.87, 32.24], [4.23, 11.42, 32.11], [-1.45, 15.32, 31.26], [4.12, 8.98, 30.81], [3.19, 14.15, 30.9], [-1.46, 13.02, 30.35], [0.77, 11.78, 29.7], [-1.65, 10.77, 29.43], [-0.57, 14.96, 28.62], [-1.65, 8.61, 28.32], [-2.73, 12.7, 28.01], [1.8, 1.23, 27.22], [-0.62, 10.65, 26.9], [-1.8, 14.61, 26.27], [2.96, 13.47, 25.77], [0.45, 13.48, 25.77], [-1.81, 12.33, 25.28], [2.83, 11.09, 24.67], [-1.68, 10.09, 24.27], [-2.7, 14.28, 23.58], [-1.62, 7.93, 23.25], [-0.61, 11.97, 22.87], [1.84, 0.61, 22.07], [4.24, 9.79, 21.54], [-1.5, 13.92, 21.28], [0.65, 12.81, 20.69], [3.2, 12.75, 20.85], [-1.43, 11.71, 19.95], [-2.83, 15.53, 19.63], [-1.57, 9.45, 19.08], [4.1, 5.16, 33.67], [1.83, 14.52, 33.15], [-0.6, 3.01, 33.16], [5.16, 7.08, 32.24], [4.23, 0.99, 32.11], [5.46, 4.89, 31.26], [0.67, 14.2, 30.81], [3.19, 3.73, 30.9], [5.44, 2.59, 30.35], [0.77, 1.36, 29.7], [5.26, 0.34, 29.43], [-0.57, 4.53, 28.62], [1.81, 13.83, 28.32], [4.18, 2.28, 28.01], [5.25, 6.45, 27.22], [6.29, 0.22, 26.9], [5.1, 4.18, 26.27], [2.96, 3.04, 25.77], [0.45, 3.05, 25.77], [5.1, 1.9, 25.28], [2.84, 0.67, 24.61], [1.83, 15.29, 24.36], [4.18, 3.75, 23.53], [1.76, 13.12, 23.28], [6.31, 1.57, 22.91], [5.39, 5.71, 22.29], [0.8, 15.19, 21.87], [5.33, 3.36, 21.16], [0.61, 2.3, 20.71], [3.07, 2.43, 19.9], [5.28, 1.05, 19.92], [3.88, 5.38, 20.25], [-0.11, 15.0, 19.42]], "relaxed_positions_A": [[1.73, 4.56, 6.96], [-0.0, 0.25, 7.25], [-0.0, 2.66, 6.65], [0.0, 6.28, 7.68], [1.73, 2.44, 8.83], [1.73, 5.71, 9.63], [-0.0, 0.56, 9.7], [-0.0, 3.82, 10.29], [1.73, 0.08, 11.59], [1.73, 3.42, 12.24], [1.73, 6.04, 12.25], [0.0, 1.56, 12.89], [-0.01, 5.6, 14.17], [1.74, 1.09, 14.81], [1.72, 3.73, 14.81], [1.71, 7.09, 15.45], [-0.01, 3.28, 16.71], [-0.01, 6.65, 17.38], [1.68, 1.43, 17.38], [1.7, 4.82, 17.9], [0.0, 12.38, 6.96], [-1.73, 8.07, 7.25], [-1.73, 10.48, 6.65], [-1.73, 14.1, 7.68], [0.0, 10.26, 8.83], [-0.0, 13.53, 9.63], [-1.73, 8.38, 9.7], [-1.73, 11.64, 10.29], [0.0, 7.91, 11.59], [0.0, 11.24, 12.24], [0.0, 13.86, 12.25], [-1.73, 9.38, 12.89], [-1.72, 13.43, 14.17], [-0.01, 8.95, 14.8], [0.01, 11.57, 14.85], [0.05, 14.89, 15.49], [-1.68, 11.15, 16.79], [-1.73, 14.44, 17.31], [0.04, 9.23, 17.38], [0.05, 12.71, 18.13], [5.18, 4.56, 6.96], [3.45, 0.25, 7.25], [3.45, 2.66, 6.65], [3.45, 6.28, 7.68], [5.18, 2.44, 8.83], [5.18, 5.71, 9.63], [3.45, 0.56, 9.7], [3.45, 3.82, 10.29], [5.18, 0.08, 11.59], [5.18, 3.42, 12.24], [5.18, 6.04, 12.25], [3.45, 1.56, 12.89], [3.45, 5.61, 14.17], [5.18, 1.12, 14.85], [5.16, 3.73, 14.82], [5.17, 7.09, 15.46], [3.41, 3.26, 16.74], [3.42, 6.64, 17.35], [5.18, 1.49, 17.48], [5.15, 4.84, 17.88], [3.45, 12.38, 6.96], [1.73, 8.07, 7.25], [1.73, 10.48, 6.65], [1.73, 14.1, 7.68], [3.45, 10.26, 8.83], [3.45, 13.53, 9.63], [1.72, 8.38, 9.7], [1.73, 11.64, 10.29], [3.45, 7.91, 11.59], [3.45, 11.24, 12.24], [3.45, 13.86, 12.25], [1.73, 9.38, 12.89], [1.74, 13.42, 14.17], [3.46, 8.95, 14.85], [3.48, 11.56, 14.86], [3.44, 14.9, 15.46], [1.74, 11.12, 16.8], [1.78, 14.51, 17.47], [3.46, 9.29, 17.47], [3.46, 12.62, 18.08], [0.67, 10.4, 33.71], [1.85, 4.12, 33.19], [2.87, 8.25, 33.2], [1.73, 12.32, 32.28], [0.8, 6.23, 32.16], [2.03, 10.13, 31.31], [0.69, 3.8, 30.86], [-0.24, 8.97, 30.94], [2.01, 7.83, 30.4], [4.24, 6.6, 29.75], [1.82, 5.58, 29.48], [2.9, 9.77, 28.67], [1.83, 3.42, 28.37], [0.75, 7.52, 28.06], [1.82, 11.69, 27.27], [2.86, 5.46, 26.94], [1.67, 9.42, 26.31], [-0.47, 8.29, 25.82], [3.93, 8.29, 25.82], [1.67, 7.14, 25.33], [-0.58, 5.89, 24.73], [1.86, 4.89, 24.38], [0.74, 9.08, 23.63], [1.75, 2.71, 23.31], [2.97, 6.85, 23.0], [1.85, 10.96, 22.21], [0.89, 4.71, 21.87], [1.79, 8.51, 21.36], [3.33, 8.12, 19.57], [-0.6, 7.51, 20.63], [1.59, 6.44, 19.78], [1.14, 10.35, 19.66], [-0.06, 4.41, 19.49], [-2.78, 15.61, 33.71], [-1.6, 9.33, 33.19], [-0.58, 13.47, 33.2], [1.73, 1.9, 32.28], [4.25, 11.44, 32.16], [-1.42, 15.35, 31.31], [4.14, 9.01, 30.86], [3.22, 14.18, 30.94], [-1.44, 13.05, 30.4], [0.79, 11.81, 29.75], [-1.63, 10.8, 29.48], [-0.55, 14.98, 28.67], [-1.63, 8.64, 28.37], [-2.7, 12.73, 28.06], [1.82, 1.26, 27.27], [-0.59, 10.67, 26.94], [-1.78, 14.64, 26.31], [2.98, 13.5, 25.82], [0.47, 13.5, 25.82], [-1.78, 12.36, 25.33], [2.84, 11.12, 24.7], [-1.67, 10.11, 24.32], [-2.7, 14.32, 23.63], [-1.6, 7.96, 23.26], [-0.6, 11.99, 22.91], [1.85, 0.63, 22.09], [4.23, 9.81, 21.56], [-1.52, 13.92, 21.31], [0.6, 12.79, 20.69], [3.16, 12.78, 20.88], [-1.5, 11.73, 19.87], [-2.8, 15.57, 19.66], [-1.57, 9.4, 19.09], [4.13, 5.18, 33.71], [1.85, 14.55, 33.19], [-0.58, 3.04, 33.2], [5.18, 7.11, 32.28], [4.25, 1.01, 32.16], [5.48, 4.92, 31.31], [0.69, 14.22, 30.86], [3.22, 3.75, 30.94], [5.46, 2.62, 30.4], [0.79, 1.38, 29.75], [5.28, 0.37, 29.48], [-0.55, 4.56, 28.67], [1.83, 13.85, 28.37], [4.2, 2.3, 28.06], [5.28, 6.47, 27.27], [6.31, 0.24, 26.94], [5.12, 4.21, 26.31], [2.98, 3.07, 25.82], [0.47, 3.08, 25.82], [5.12, 1.93, 25.33], [2.84, 0.7, 24.66], [1.82, 15.31, 24.39], [4.17, 3.74, 23.55], [1.77, 13.14, 23.31], [6.31, 1.58, 22.94], [5.36, 5.72, 22.35], [0.79, 15.21, 21.9], [5.28, 3.39, 21.17], [0.58, 2.32, 20.73], [3.06, 2.47, 19.83], [5.27, 1.06, 19.94], [3.92, 5.48, 20.25], [-0.09, 15.0, 19.46]], "largest_force_eV_per_A": 0.028}, "notes_on_the_results": {"warnings": ["The joined cell has rearranged, moving an atom of Cu in Cu₆Sn₅ by 2.0 Å, and another search could end elsewhere.", "Alone, the slab of Cu₆Sn₅ has rearranged, moving an atom of Cu by 2.0 Å, much as in the joined cell. Its bare levels are that slab's, and the work is measured against it."]}, "run_times": ["structure search with the learned potential PET-MAD and D3 (179 atoms): 356 s on 16 vCPUs (AMD EPYC).", "r²SCAN+rVV10 relaxation of a slab in our DFT code, 7 runs (80 to 179 atoms): 154 to 1,932 s each on 16 vCPUs (AMD EPYC).", "r²SCAN+rVV10 single point of a slab in our DFT code, 3 runs (179 atoms): 292 to 333 s each on 60 vCPUs (AMD EPYC, Intel Xeon).", "r²SCAN+rVV10 single point of a slab in our DFT code, 4 runs (80 to 99 atoms): 36 to 223 s each on 16 vCPUs (AMD EPYC, Intel Xeon)."]}